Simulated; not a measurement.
{"formula": "Mg2FeIr5B2", "space_group": "P4/mbm", "property": "surface energy and work function", "of": {"face": "(3 1 0)", "terminations": ["Fe (out of Fe2Ir2B2), with Mg at 0.44 Å beneath it as cut", "FeIr2B2 (out of Fe2Ir2B2), with Mg at 0.44 Å beneath it as cut"]}, "method": {"name": "r²SCAN on a slab", "program": "dft", "known_error": "In our r²SCAN tests on four faces of Fe and Ni, work functions were 0.25 to 1.0 eV too low, and Fe's mean surface energy matched measurement; other magnets' are untested."}, "notes": ["The slab was started in the crystal's magnetic order, and no other was tried at the face.", "The surface stress is rough: in our test on one face of a metal, it went from 0.8 to 1.9 N/m with the mesh and the thickness.", "The moments are sizes, for each element's outermost atoms, however deep those lie. Each is within a sphere whose radius is about 0.4 of its atom's shortest bond, so a change in that bond at the face changes the value by that alone.", "The cut shares one plane's atoms unevenly between the two sides, and a face that ends in a whole plane can have very different values.", "The slab's two sides differ, so its energy and stress are their means, and any pair of numbers is in the order of the terminations.", "The slab is bare and stoichiometric. A learned potential (PET-OMat) chose its cut and starting positions, from which r²SCAN relaxed it, with its middle held. A reconstruction may have been missed, and no other thickness was tried.", "The values leave out spin–orbit coupling.", "The remaining notes are on the crystal's structure and ground state.", "r²SCAN can give a metal moments that are too large, or that the real one lacks, and can choose the wrong order."], "caution": "Some of these results are doubtful; see the notes after them.", "structure": {"cell": {"a": 9.375, "c": 2.919}, "sites": [["Mg", "4g", 0.1766, 0.6766, 0], ["Fe", "2a", 0, 0, 0], ["Ir", "2c", 0, 0.5, 0.5], ["Ir", "8j", 0.0711, 0.2141, 0.5], ["B", "4g", 0.3742, 0.8742, 0]], "relaxed_in": "r²SCAN", "starting_structure": "a calculated one from the Materials Project", "slab": {"atoms": 80, "thickness_A": 11.9, "surface_cell": {"a": 2.92, "b": 29.65, "gamma": 90.0}}}, "values": {"mean_surface_energy_J_per_m2": 2.37, "work_function_eV": [4.56, 4.92], "mean_tensile_surface_stress_averaged_over_directions_N_per_m": 1.6, "outer_atoms_move_out_from_slab_middle_A": [{"Fe": -0.07}, {"B": -0.32, "Ir": -0.23, "Fe": 0.07}], "moment_within_spheres_of_topmost_atoms_μB": [{"Fe": 3.39}, {"Fe": 3.39}], "their_moment_within_spheres_in_the_crystal_μB": [{"Fe": 3.26}, {"Fe": 3.26}]}, "ground_state": {"method": "r²SCAN", "program": "dft", "energy_above_hull_meV_per_atom": 0, "magnetic_order": "antiferromagnetic"}, "notes_on_the_results": {"notes": ["The final run, on a finer mesh than the relaxation's, leaves forces of up to 0.09 eV/Å, so the moves are rough.", "The cut breaks 23.1 Mg–Ir (2.76 to 2.93 Å), 13.9 Ir–Ir (2.76 to 3.00 Å), 10.4 Mg–B (2.62 to 2.87 Å), 9.2 Ir–B (2.16 to 2.22 Å) and 6.9 Fe–Ir (2.57 Å) bonds per nm², for the two new faces together.", "Another cut of this face gives 2.37 J/m², as the mean of its two sides."]}, "run_times": {"this_property": ["The learned potential PET-OMat, first guess at the structure, which DFT may not use (40 atoms): 13 s on 4 vCPUs (AMD EPYC).", "The learned potential PET-OMat, screening and relaxations of candidate slabs, 3 runs (at most 96 atoms): from 76 s (1 face) to 3.6 min (3 faces) on 16 vCPUs (AMD EPYC), summing to 6.3 min.", "r²SCAN relaxation in a fixed cell (80 atoms, 26 k-points, spin-polarised, cell with vacuum, 4 steps): 15 s on one H100 GPU.", "r²SCAN relaxation in a fixed cell, 4 runs (spin-polarised, cell with vacuum, 5 steps): from 69 s (40 atoms, 39 k-points) to 22 min (80 atoms, 26 k-points) on 16 vCPUs, summing to 50 min.", "r²SCAN single point, 2 runs (spin-polarised): 7 s (40 atoms, 475 k-points) and 15 s (80 atoms, 57 k-points, cell with vacuum) on one H100 GPU.", "r²SCAN single point, 5 runs (spin-polarised): from 97 s (40 atoms, 399 k-points) to 25 min (80 atoms, 38 k-points, cell with vacuum) on 16 vCPUs, summing to 43 min.", "r²SCAN single point, 2 runs (40 atoms, 95 k-points, spin-polarised, cell with vacuum): 8.7 to 13 min each on 4 vCPUs (Intel Xeon).", "r²SCAN relaxation in a fixed cell (40 atoms, 39 k-points, spin-polarised, cell with vacuum, 6 steps): 4.2 min on 16 vCPUs (Intel Xeon).", "Together these used 29 vCPU-hours and 37 s of an H100.", "These runs were for 6 cuts of its faces together."]}}